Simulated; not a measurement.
{"formula": "Sr8AuBi5", "space_group": "I-4", "property": "band gap", "method": {"name": "HSE06, without phonons or spin–orbit coupling, but for the values that name the coupling", "program": "dft", "known_error": "In our tests on 56 compounds of Tl, Pb or Bi, HSE06 without spin–orbit coupling missed the measured gap by 0.5 eV on average, and was usually too wide."}, "notes": ["HSE06's band edges were sought on its k-mesh, at points where the ground state's bands lie at or near their edges, and where its own levels pointed to a narrower gap. So a place that symmetry doesn't fix is usually taken from those bands, and is only rough.", "The change that spin–orbit coupling makes to the gap is from HSE06 made self-consistent with it.", "The gap with the coupling is the one to compare with measurement.", "In our tests on 16 gaps under 4 eV, HSE06 with the coupling was 0.2 eV narrower than measured on average, and it can be 1 eV narrower in an ionic crystal.", "Coordinates of k are in the reciprocal axes of the conventional cell.", "The remaining notes are on the crystal's structure and ground state.", "The ground state's two gaps alone don't show whether spin–orbit coupling has inverted the bands."], "caution": "Some of these results are doubtful; see the notes after them.", "structure": {"cell": {"a": 10.045, "c": 10.064}, "sites": [["Sr", "8g", 0.0707, 0.3257, 0.9515], ["Sr", "8g", 0.0759, 0.1817, 0.3135], ["Au", "2a", 0, 0, 0], ["Bi", "2c", 0, 0.5, 0.25], ["Bi", "8g", 0.1305, 0.2505, 0.6323]], "relaxed_in": "r²SCAN+rVV10", "starting_structure": "a calculated one from the Alexandria database"}, "values": {"band_gap_eV": 1.03, "gap_type": "indirect", "valence_top_at": "Γ", "conduction_bottom_at": "near k = (0.5, 0, 0.39)", "least_direct_gap_eV": 1.2, "least_direct_gap_at": "near k = (0.39, 0.06, 0)", "band_gap_with_spin_orbit_eV": 0.54, "least_direct_gap_with_spin_orbit_eV": 0.68}, "ground_state": {"method": "r²SCAN+rVV10", "program": "dft", "energy_above_hull_meV_per_atom": 26, "band_gap_eV": 0.82, "band_gap_with_spin_orbit_eV": 0.38, "magnetic_order": "none"}, "notes_on_the_results": {"notes": ["In so narrow a gap the coupling may have inverted the bands, which this calculation doesn't check."]}, "run_times": {"this_property": ["HSE06 single point with band energies, 2 runs (14 atoms): 20 s (2×2×2 k-mesh, bands at 4 k-points) and 59 s (3×3×3 k-mesh, bands at 7 k-points) on 16 vCPUs (AMD EPYC).", "HSE06+SOC single point with band energies (14 atoms, 3×3×3 k-mesh, bands at 4 k-points): 3.9 min on 32 vCPUs (AMD EPYC).", "Together these used 2.4 vCPU-hours."]}}